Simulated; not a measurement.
{"formula": "K2RhBr2Cl4", "space_group": "I4/mmm", "property": "plasma frequency and Fermi velocity", "method": {"name": "r²SCAN+rVV10", "program": "The DFT code and BoltzTraP2 26.3.1", "known_error": "In our tests on 28 metals, its plasma frequencies missed the measured ones by 13% in the median and were mostly too high, most of all in the magnets Fe and FeSn, at 1.7 and 2.6 times the measured."}, "notes": ["BoltzTraP2 interpolated the bands from 394 irreducible k-points. The sums over the Fermi surface are at 300 K, without spin–orbit coupling. The plasma frequency is Drude's, unscreened. All electrons are taken to have one mean free path λ, which isn't calculated. Correlations that make electrons heavier are left out.", "These are the figures of the magnetic order that is given, and can change much with that order.", "The remaining notes are on the crystal's structure and ground state.", "Without a U, r²SCAN+rVV10 can turn an insulating oxide or halide with moments into a metal.", "r²SCAN+rVV10 can give a metal moments that are too large, or that the real one lacks, and can choose the wrong order."], "caution": "The crystal's structure or ground state is in some doubt; see the notes after the results.", "values": {"plasma_frequency_eV": 1.4, "rms_fermi_velocity_1e5_m_per_s": 1.98, "resistivity_times_mean_free_path_1e-16_ohm_m2": 53.1, "lowest_plasma_frequency_eV": 1.3, "highest_plasma_frequency_eV": 1.59, "resistivity_times_mean_free_path_along_best_axis_1e-16_ohm_m2": 42.3, "resistivity_times_mean_free_path_along_worst_axis_1e-16_ohm_m2": 60.9, "spin_polarisation_of_current_percent": -100}, "structure": {"cell": {"a": 7.055, "c": 9.364}, "sites": [["K", "4d", 0, 0.5, 0.25], ["Rh", "2a", 0, 0, 0], ["Br", "4e", 0, 0, 0.2612], ["Cl", "8h", 0.2337, 0.2337, 0]], "relaxed_in": "r²SCAN+rVV10", "starting_structure": "a calculated one from the Alexandria database"}, "ground_state": {"method": "r²SCAN+rVV10", "program": "dft", "energy_above_hull_meV_per_atom": 35, "magnetic_order": "ferromagnetic"}, "notes_on_the_results": {"notes": ["The plasma frequency is 1.30 eV in the ab plane and 1.59 along c, with a root mean square of 1.40.", "The resistivity times λ is 60.9 × 10⁻¹⁶ Ω m² in the ab plane and 42.3 along c, with a harmonic mean of 53.1.", "The mean plasma frequency is 0.01 eV for the majority spin and 1.40 eV for the minority spin, which add in squares. In these sums the two spins have 0.00 and 0.49 states per eV and atom. With one relaxation time, the current's spin polarisation is 100%, in favour of the minority spin.", "The remaining notes are on the crystal's structure and ground state.", "The ground state leaves out spin–orbit coupling, which is strong on Rh, and can change or remove the moments, and with them the order and any gap."]}, "run_times": {"this_property": ["r²SCAN+rVV10 single point with band energies, 5 runs (9 atoms, 384 k-points, spin-polarised): from 30 s (bands at 64 k-points) to 57 s (bands at 394 k-points) on 16 vCPUs (Intel Xeon), summing to 3.7 min.", "BoltzTraP2, band interpolation and Boltzmann transport, 3 runs (9 atoms, 9 bands): from 3 s (64 irreducible k-points) to 5 s (394 irreducible k-points) on 4 vCPUs (AMD EPYC), summing to 12 s.", "Together these used 60 vCPU-minutes."]}}